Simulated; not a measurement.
{"material": "amorphous Zn₄₉Sn₂₉Al₁₂Ga₁₀ oxide", "nominal_atomic_percent": {"Al": 5.0, "Ga": 4.17, "O": 58.33, "Sn": 12.08, "Zn": 20.42}, "how_its_cells_were_made": "The learned potential PET-MAD-S 1.6 cooled 6 melts of about 99 atoms (starting temperature 2800 to 3700 K) at 62 to 81 K/ps, with its pressure corrected to DFT's, to 45% of their starting temperature, and then to 300 K in a few ps. VASP, in r²SCAN+rVV10 without spin, then relaxed each glass's atoms and volume at 0 K. Springs kept the hot anions from pairing. So fast a quench leaves more disorder than a real glass has, and the composition may really crystallise or unmix.", "cell": "Number 6 of 6. One cell's values scatter about the glass's.", "atoms_in_the_cell": {"Al": 4, "Ga": 4, "O": 56, "Sn": 12, "Zn": 20}, "structure": {"method": "A learned potential's quench, last relaxed in r²SCAN+rVV10 by our DFT code.", "cubic_cell_side_angstrom": 10.519, "positions_angstrom": {"Al": [[8.93, 2.68, 4.07], [4.64, 10.06, 0.25], [10.42, 0.18, 5.23], [2.99, 8.09, 8.45]], "Ga": [[4.9, 7.74, 3.46], [9.46, 8.04, 4.11], [4.78, 0.38, 3.16], [6.2, 3.4, 6.72]], "O": [[5.46, 4.51, 5.45], [9.45, 7.84, 7.97], [7.29, 6.01, 8.72], [4.65, 7.42, 5.27], [5.81, 8.79, 0.7], [4.66, 1.75, 4.44], [6.62, 8.91, 7.99], [8.27, 8.98, 10.24], [3.8, 3.47, 9.95], [7.46, 6.68, 5.98], [10.24, 3.82, 4.02], [6.74, 3.64, 0.55], [3.52, 8.93, 9.98], [8.78, 2.76, 9.32], [9.44, 0.42, 8.05], [5.25, 0.75, 9.67], [10.43, 5.93, 6.16], [1.33, 0.31, 6.22], [5.88, 6.23, 3.08], [4.4, 3.89, 2.28], [1.57, 2.29, 1.83], [1.25, 8.92, 8.64], [9.81, 5.34, 8.99], [3.26, 10.1, 4.33], [0.42, 3.11, 7.12], [9.55, 9.16, 5.62], [2.25, 2.92, 4.78], [8.78, 8.92, 2.6], [5.01, 6.24, 0.0], [0.5, 0.11, 3.59], [1.58, 1.33, 9.39], [0.74, 7.81, 3.79], [2.47, 6.51, 9.53], [7.44, 3.58, 3.76], [2.3, 7.6, 6.77], [6.79, 1.68, 7.1], [9.22, 1.53, 5.37], [9.0, 1.93, 2.44], [2.89, 4.64, 7.48], [0.08, 7.41, 0.59], [9.75, 4.77, 1.06], [3.81, 9.65, 7.46], [1.96, 5.42, 1.53], [3.43, 1.83, 7.32], [3.59, 0.15, 1.59], [8.73, 6.4, 3.64], [6.18, 0.82, 1.96], [5.69, 3.96, 8.37], [0.05, 10.46, 0.47], [2.45, 5.38, 4.65], [3.27, 7.78, 2.54], [4.51, 6.98, 7.96], [1.33, 3.81, 10.03], [8.11, 4.03, 6.64], [5.76, 9.32, 3.53], [7.56, 6.3, 0.71]], "Sn": [[10.15, 8.83, 9.76], [2.11, 2.99, 8.36], [6.78, 7.66, 9.87], [8.85, 2.21, 7.32], [0.95, 4.3, 5.5], [2.97, 1.25, 5.46], [0.77, 5.68, 10.36], [8.8, 5.95, 7.33], [2.81, 3.64, 1.16], [4.24, 5.27, 8.92], [7.1, 5.44, 4.43], [8.26, 4.63, 10.16]], "Zn": [[2.12, 0.06, 8.04], [1.88, 9.28, 3.23], [7.05, 2.46, 2.08], [5.64, 2.56, 9.78], [10.48, 3.31, 2.07], [5.76, 5.17, 1.46], [9.68, 0.1, 2.22], [1.88, 6.43, 3.17], [0.46, 7.89, 6.69], [9.06, 6.85, 1.77], [3.45, 6.08, 6.14], [5.47, 0.15, 7.86], [7.06, 9.56, 2.04], [3.39, 8.84, 5.75], [4.06, 3.74, 4.19], [3.5, 7.4, 0.66], [8.39, 9.42, 7.38], [1.91, 0.65, 0.79], [10.11, 1.41, 9.76], [5.91, 7.61, 6.74]]}}, "density": {"method": "The volume that VASP's r²SCAN+rVV10 gave after the learned potential's quench.", "known_error": "It was 4% from the measured density (root mean square) in 45 oxide glasses and dense films.", "g_per_cm3": 5.73}, "thermal_conductivity": {"method": "Calculated by the harmonic theory of Allen and Feldman, in r²SCAN+rVV10 without spin, by our plane-wave PAW DFT code. That relaxed the cell's atoms again at its volume, to 0.003 eV/Å, and found its force constants by perturbation theory, at 500 eV and Γ. They were interpolated to 4×4×4 wavevectors, with the long-ranged forces of the Born charges. A mode's diffusivity sums its couplings to the others by the heat flux, and we gave that sum's delta function a Gaussian's standard deviation of 1.1 meV, which is four spacings of the lower half of the modes. The modes have Bose–Einstein statistics, and the structure is frozen at every temperature. Anharmonicity, the long free paths of sound waves, any electrons' heat and a film's interfaces are left out.", "known_error": "It usually reads low, and it failed its check on films. For about 55 bulk oxide glasses at room temperature, it gave a median 0.8 of the measured value, and 0.65 to 1.1 for eight in ten. About a quarter of those were measured as diffusivities, which we multiplied by our own heat capacities. For 19 oxide and nitride films the median was 0.8 too, but that range was 0.5 to 1.6, and it predicted the changes between one laboratory's films no better than assuming none. In–Zn and In–Ga–Zn oxides read 0.45 to 0.75, and no oxide of Hf or Zr could be checked. Other temperatures are nearly unchecked, and the cold values can be much lower still, as Si₃N₄'s was at 100 K.", "cautions": ["Some of these results are doubtful; see the notes after them."], "at_300_k_w_per_m_k": 0.759, "along_x_y_and_z_at_300_k_w_per_m_k": [0.72, 0.794, 0.763], "by_temperature_w_per_m_k": {"100 K": 0.423, "150 K": 0.557, "200 K": 0.65, "250 K": 0.714, "300 K": 0.759, "400 K": 0.814, "500 K": 0.845, "600 K": 0.863}, "notes_on_the_results": {"cautions": ["In this cell, the Bragg reflections are near or over our limit for a glass, so there may be some crystalline order."]}}, "dielectric_response": {"method": "Perturbation theory in r²SCAN+rVV10 by our DFT code, on a shifted 2×2×2 mesh, with the ions' part from the harmonic modes at Γ. One soft mode can dominate that part in a cell.", "known_error": "These weren't themselves checked against measurements. In 356 oxide cells both constants were a median 2% above those of a method in VASP, whose static constant erred by about 25% against measured oxides. That one was 1.6 to 1.8 times too high for five of nine films with much La or Zr, and only 0.4 to 0.6 of the four highest measured constants, those of Nb₂O₅, SrTa₂O₆, LaLuO₃ and a bismuth borate.", "electronic_dielectric_constant": 3.98, "static_dielectric_constant": 12.7, "mean_born_charges_e": {"Al": 2.83, "Ga": 2.89, "O": -2.02, "Sn": 3.89, "Zn": 2.16}}, "run_times": ["r²SCAN+rVV10 relaxation, perturbation theory with a field and Allen–Feldman sums in our DFT code (96 atoms): 585 s on 16 vCPUs (AMD EPYC)."]}